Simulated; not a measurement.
{"formula": "TlHgRuCl6", "space_group": "C2", "property": "orbital make-up of the electronic states", "method": {"name": "r²SCAN+rVV10, with Löwdin's projections of the states", "program": "our DFT code", "known_error": "In our tests on 61 crystals, our DFT code and VASP agreed within 0.05 eV on a centre and 1 point on a share nine times in ten, but another choice of orbitals often changes a share by 10 to 60% of itself, and typically moves a centre by 0.1 eV, or by 0.3 for an early metal's d and 0.7 for a metal's p."}, "notes": ["Our DFT code projects the states on free atoms' orbitals, made orthogonal by Löwdin's method, and our own script averages over energy, so counts and shares are approximate.", "A shell's centre is the mean energy of the middle 80% of its filled states, over all its element's atoms, and its marks are the means around their 10% and 90% points. Its count includes its share of the bonds, so a formally empty shell has one too.", "Energies are from the valence-band top, and states are counted down to −12 eV, or −17 for Tl 6s, Tl 6p, Hg 5d and Cl 3p. A shell may have gaps between its marks, so its centre is a mean and needn't be a level. Weight in a distant band can pull a mark far out, and the centre too.", "The shares of the highest filled and the lowest empty state are means over any states that are degenerate with them. Those within 0.3 eV can differ, since a flatter band nearby can outweigh that state.", "The rest of the states lies in shells that aren't named, such as most elements' outer s, or in no orbital, as between the atoms. Most metals' empty p shells aren't projected on, so their neighbours' counts and shares take in part of that weight.", "These states are calculated without spin–orbit coupling, which would split Hg 5d and Tl 6p.", "The remaining notes are on the crystal's structure and ground state.", "Without a U, the gap in r²SCAN+rVV10 of a compound with moments on an open d shell can be several times too narrow.", "The magnetic orders were compared without spin–orbit coupling, which is strong on Ru, and can change which is lowest.", "r²SCAN+rVV10 can choose the wrong magnetic order, or give one to a crystal that really has none."], "caution": "The crystal's structure or ground state is in some doubt; see the notes after the results.", "values": {"filled_shells": {"Tl 6s": {"electrons_per_atom": 2.0, "centre_eV": -3.94, "lower_mark_eV": -6.1, "upper_mark_eV": -1.4}, "Tl 6p": {"electrons_per_atom": 0.8, "centre_eV": null, "lower_mark_eV": null, "upper_mark_eV": -1.8}, "Hg 5d": {"electrons_per_atom": 10.0, "centre_eV": -6.47, "lower_mark_eV": -6.9, "upper_mark_eV": -4.4}, "Ru 4d": {"electrons_per_atom": 6.5, "centre_eV": -2.53, "lower_mark_eV": -5.2, "upper_mark_eV": -0.3}, "Cl 3p": {"electrons_per_atom": 5.4, "centre_eV": -3.41, "lower_mark_eV": -5.6, "upper_mark_eV": -1.7}}, "shares_within_0.3_eV_of_the_valence_band_top_percent": {"Ru 4d": 67, "Cl 3p": 28, "Tl 6p": 1, "Tl 6s": 1, "the rest": 2}, "shares_within_0.3_eV_of_the_conduction_band_bottom_percent": {"Ru 4d": 73, "Cl 3p": 22, "Tl 6p": 1, "Tl 6s": 1, "the rest": 3}, "shares_of_the_highest_filled_state_percent": {"Ru 4d": 61, "Cl 3p": 31, "Tl 6s": 5, "Hg 5d": 1, "Tl 6p": 1, "the rest": 1}, "shares_of_the_lowest_empty_state_percent": {"Ru 4d": 71, "Cl 3p": 21, "Tl 6p": 2, "the rest": 5}, "other_spins_edge_below_the_valence_band_top_eV": 0.34, "other_spins_edge_above_the_conduction_band_bottom_eV": 1.15, "top_and_bottom_have_opposite_spins": false}, "structure": {"cell": {"a": 14.079, "b": 10.878, "c": 6.899, "beta": 115.16}, "sites": [["Tl", "2a", 0, 0, 0], ["Tl", "2b", 0, 0.3792, 0.5], ["Hg", "4c", 0.2279, 0.7501, 0.6661], ["Ru", "4c", 0.2498, 0.0995, 0.8001], ["Cl", "4c", 0.1365, 0.1233, 0.4343], ["Cl", "4c", 0.1374, 0.5903, 0.8275], ["Cl", "4c", 0.1401, 0.2239, 0.8981], ["Cl", "4c", 0.1451, 0.4596, 0.2825], ["Cl", "4c", 0.1473, 0.9303, 0.8061], ["Cl", "4c", 0.15, 0.7627, 0.2429]], "relaxed_in": "r²SCAN+rVV10", "starting_structure": "a calculated one from the Alexandria database"}, "ground_state": {"method": "r²SCAN+rVV10", "program": "our DFT code", "energy_above_hull_meV_per_atom": 47, "magnetic_order": "ferromagnetic", "kind_of_order_is_decided_in_this_method": false}, "notes_on_the_results": {"notes": ["Part of Tl 6p lies far down, among the s bands, which pull its lower mark down to −15.9 eV, and can pull its centre too, which comes out at −6.80 eV, so neither is given as a value.", "The remaining notes are on the crystal's structure and ground state.", "The crystal's relaxation began in space group P312 with 9 atoms in the primitive cell, and didn't keep that symmetry.", "The magnetic order is undecided, since an order that lay near or below parallel spins in rougher runs has no final run on this structure."]}, "run_times": {"this_property": ["Our DFT code, r²SCAN+rVV10 single point with density of states (36 atoms, 4×4×4 k-mesh, 7×7×7 k-mesh for the density of states, spin-polarised): 25 min on 16 vCPUs (Intel Xeon)."]}}